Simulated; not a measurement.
{"formula": "RbLi2Ga2(BO3)3", "space_group": "P2/c", "property": "electric field gradients and quadrupole couplings", "method": {"name": "r²SCAN", "program": "dft", "known_error": "In our tests on 74 crystals, 83 quadrupole couplings of various elements lay typically 10% from the measured ones, and within 25% four times in five, though small ones can be far off."}, "notes": ["The gradients are for atoms at rest. Vzz is the tensor's principal value of largest size. A coupling is the size of eQVzz/h, for the isotope's tabulated quadrupole moment Q (Stone, IAEA, INDC(NDS)-0833, 2021). A site's number counts its element's sites in the structure's order.", "The remaining notes are on the crystal's structure and ground state.", "The gap in r²SCAN is typically 20 to 30% too narrow, by our tests."], "caution": "Some of these results are doubtful; see the notes after them.", "structure": {"cell": {"a": 6.277, "b": 4.957, "c": 12.746, "beta": 91.27}, "sites": [["Rb", "2e", 0, 0.2066, 0.25], ["Li", "4g", 0.4962, 0.1713, 0.3656], ["Ga", "4g", 0.2348, 0.3166, 0.5643], ["B", "2f", 0.5, 0.6658, 0.25], ["B", "4g", 0.195, 0.184, 0.9587], ["O", "2f", 0.5, 0.3971, 0.25], ["O", "4g", 0.0447, 0.3007, 0.8938], ["O", "4g", 0.242, 0.0883, 0.4495], ["O", "4g", 0.3022, 0.331, 0.0349], ["O", "4g", 0.4007, 0.179, 0.6712]], "relaxed_in": "r²SCAN", "starting_structure": "a measured one from the Crystallography Open Database"}, "values": {"sites": {"Rb": {"Vzz_1e21_V_per_m2": 4.38, "asymmetry": 0.62, "isotope": "87Rb", "quadrupole_coupling_size_MHz": 14.1, "highest_NQR_line_MHz": 7.51}, "Li": {"Vzz_1e21_V_per_m2": -0.157, "asymmetry": 0.52, "isotope": "7Li", "quadrupole_coupling_size_MHz": 0.152, "highest_NQR_line_MHz": 0.08}, "Ga": {"Vzz_1e21_V_per_m2": 3.06, "asymmetry": 0.48, "Vzz_axis": "at 82° to its shortest bond (to O)", "isotope": "69Ga", "quadrupole_coupling_size_MHz": 12.6, "highest_NQR_line_MHz": 6.56}, "B1": {"Vzz_1e21_V_per_m2": 2.56, "asymmetry": 0.43, "isotope": "11B", "quadrupole_coupling_size_MHz": 2.52, "highest_NQR_line_MHz": 1.3}, "B2": {"Vzz_1e21_V_per_m2": 2.82, "asymmetry": 0.1, "isotope": "11B", "quadrupole_coupling_size_MHz": 2.77, "highest_NQR_line_MHz": 1.39}, "O1": {"Vzz_1e21_V_per_m2": -6.59, "asymmetry": 0.39, "isotope": "17O", "quadrupole_coupling_size_MHz": 4.08, "highest_NQR_line_MHz": 1.19}, "O2": {"Vzz_1e21_V_per_m2": -9.14, "asymmetry": 0.84, "isotope": "17O", "quadrupole_coupling_size_MHz": 5.66, "highest_NQR_line_MHz": 1.54}, "O3": {"Vzz_1e21_V_per_m2": -8.28, "asymmetry": 0.98, "isotope": "17O", "quadrupole_coupling_size_MHz": 5.13, "highest_NQR_line_MHz": 1.36}, "O4": {"Vzz_1e21_V_per_m2": 7.28, "asymmetry": 0.15, "isotope": "17O", "quadrupole_coupling_size_MHz": 4.51, "highest_NQR_line_MHz": 1.35}, "O5": {"Vzz_1e21_V_per_m2": 8.03, "asymmetry": 0.1, "isotope": "17O", "quadrupole_coupling_size_MHz": 4.97, "highest_NQR_line_MHz": 1.49}}}, "ground_state": {"method": "r²SCAN", "program": "dft", "energy_above_hull_meV_per_atom": 4, "magnetic_order": "none"}, "notes_on_the_results": {"notes": ["By Löwdin's projections, Ga's p orbital along the axis of Vzz holds 0.41 electrons, and the two across it 0.40 each on average. These counts move charge from anions to cations, so they compare only between sites with like neighbours, and to about 0.03 electron. In our tests an imbalance of under 0.2 electron followed the gradient poorly.", "Where the asymmetry is near 1, Vzz's sign and axis say little."]}, "run_times": {"this_property": ["r²SCAN single point with electric field gradients (34 atoms, 96 k-points): 14 s on 16 vCPUs (AMD EPYC).", "r²SCAN single point (34 atoms, 96 k-points): 17 s on 16 vCPUs (AMD EPYC).", "Together these used 8.3 vCPU-minutes."]}}